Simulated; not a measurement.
{"formula": "IrSe2F", "space_group": "C2/m", "property": "electric field gradients and quadrupole couplings", "method": {"name": "r²SCAN", "program": "dft", "known_error": "These runs use's own PAW data, which differ from the ground state's."}, "notes": ["The gradients are for atoms at rest. Vzz is the tensor's principal value of largest size. A coupling is the size of eQVzz/h, for the isotope's tabulated quadrupole moment Q (Stone, IAEA, INDC(NDS)-0833, 2021).", "Spin–orbit coupling is left out, which can move the gradients at and beside Ir. In our tests it moved some heavy elements' by next to nothing, and Bi's in Bi₂Se₃ by over half."], "caution": "Some of these results are doubtful; see the notes after them.", "structure": {"cell": {"a": 6.449, "b": 10.098, "c": 4.635, "beta": 95.23}, "sites": [["Ir", "4g", 0, 0.1685, 0], ["Se", "8j", 0.1952, 0.328, 0.291], ["F", "4i", 0.1374, 0, 0.2235]], "relaxed_in": "r²SCAN", "starting_structure": "a calculated one from the Alexandria database"}, "values": {"sites": {"Ir": {"Vzz_1e21_V_per_m2": -23.9, "asymmetry": 0.62, "Vzz_axis": "at 87° to its shortest bond (to F)", "isotope": "191Ir", "quadrupole_coupling_size_MHz": 471, "highest_NQR_line_MHz": 250}, "Se": {"Vzz_1e21_V_per_m2": 31.1, "asymmetry": 0.74}, "F": {"Vzz_1e21_V_per_m2": -12.3, "asymmetry": 0.93}}}, "ground_state": {"method": "r²SCAN", "program": "dft", "energy_above_hull_meV_per_atom": 34, "magnetic_order": "none"}, "notes_on_the_results": {"notes": ["By Löwdin's projections in the DFT code, Ir's d orbitals hold 7.72 electrons, and dxy + dx²−y² − (dxz + dyz)/2 − dz² is −0.20, with z along the axis of Vzz. These counts move charge from anions to cations, so they compare only between sites with like neighbours, and to about 0.03 electron. A positive imbalance makes Vzz more positive, but uneven p orbitals, which aren't counted, often outweigh it.", "The gradient at Ir is less sure than the known error says.", "Where the asymmetry is near 1, Vzz's sign and axis say little.", "The remaining notes are on the crystal's structure and ground state.", "In r²SCAN, a gap as narrow as this crystal's is often half the real one, or less."]}, "run_times": {"this_property": ["r²SCAN single point with electric field gradients (8 atoms, 256 k-points): 10 s on 4 vCPUs (Intel Xeon).", "r²SCAN single point (8 atoms, 256 k-points): 15 s on 4 vCPUs (AMD EPYC).", "Together these used 1.7 vCPU-minutes."]}}